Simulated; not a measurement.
{"formula": "C2H6N8O3Pb", "space_group": "P2_1/c", "property": "electric field gradients and quadrupole couplings", "method": {"name": "r²SCAN+rVV10", "program": "dft", "known_error": "In our tests on 74 crystals, 83 quadrupole couplings of various elements lay typically 10% from the measured ones, and within 25% four times in five, though small ones can be far off."}, "notes": ["The gradients are for atoms at rest. Vzz is the tensor's principal value of largest size. A coupling is the size of eQVzz/h, for the isotope's tabulated quadrupole moment Q (Stone, IAEA, INDC(NDS)-0833, 2021). A site's number counts its element's sites in the structure's order.", "Spin–orbit coupling is left out, which can move the gradients at and beside Pb. In our tests it moved some heavy elements' by next to nothing, and Bi's in Bi₂Se₃ by over half.", "We haven't compared a gradient at Pb with measurement, so the known error doesn't cover it.", "Our tests had no ²H, and no ¹⁴N in a molecule. Where water or a CH₃, NH₃ or NH₄ group turns, a measured coupling is an average, and can be far smaller.", "The remaining notes are on the crystal's structure and ground state.", "The gap in r²SCAN+rVV10 is typically 20 to 30% too narrow, by our tests.", "With spin–orbit coupling a gap in r²SCAN+rVV10 is usually too narrow, so it needn't be nearer the real one than the gap without."], "caution": "Some of these results are doubtful; see the notes after them.", "values": {"sites": {"Pb": {"Vzz_1e21_V_per_m2": -8.11, "asymmetry": 0.86}, "C1": {"Vzz_1e21_V_per_m2": -1.17, "asymmetry": 0.94}, "C2": {"Vzz_1e21_V_per_m2": -1.05, "asymmetry": 0.95}, "O1": {"Vzz_1e21_V_per_m2": -12.9, "asymmetry": 0.84, "isotope": "17O", "quadrupole_coupling_size_MHz": 7.98, "highest_NQR_line_MHz": 2.16}, "O2": {"Vzz_1e21_V_per_m2": -11.4, "asymmetry": 0.94, "isotope": "17O", "quadrupole_coupling_size_MHz": 7.06, "highest_NQR_line_MHz": 1.89}, "O3": {"Vzz_1e21_V_per_m2": -11.4, "asymmetry": 0.9, "isotope": "17O", "quadrupole_coupling_size_MHz": 7.06, "highest_NQR_line_MHz": 1.9}, "N1": {"Vzz_1e21_V_per_m2": -7.94, "asymmetry": 0.67, "Vzz_axis": "at 53° to its shortest bond (to N)", "isotope": "14N", "quadrupole_coupling_size_MHz": 3.92, "highest_NQR_line_MHz": 3.6}, "N2": {"Vzz_1e21_V_per_m2": -6.82, "asymmetry": 0.69, "Vzz_axis": "at 65° to its shortest bond (to N)", "isotope": "14N", "quadrupole_coupling_size_MHz": 3.37, "highest_NQR_line_MHz": 3.11}, "N3": {"Vzz_1e21_V_per_m2": -6.93, "asymmetry": 0.68, "Vzz_axis": "at 65° to its shortest bond (to N)", "isotope": "14N", "quadrupole_coupling_size_MHz": 3.42, "highest_NQR_line_MHz": 3.15}, "N4": {"Vzz_1e21_V_per_m2": -8.41, "asymmetry": 0.59, "Vzz_axis": "at 54° to its shortest bond (to N)", "isotope": "14N", "quadrupole_coupling_size_MHz": 4.15, "highest_NQR_line_MHz": 3.73}, "N5": {"Vzz_1e21_V_per_m2": -7.99, "asymmetry": 0.66, "Vzz_axis": "at 53° to its shortest bond (to N)", "isotope": "14N", "quadrupole_coupling_size_MHz": 3.95, "highest_NQR_line_MHz": 3.61}, "N6": {"Vzz_1e21_V_per_m2": -7.55, "asymmetry": 0.59, "Vzz_axis": "at 40° to its shortest bond (to C)", "isotope": "14N", "quadrupole_coupling_size_MHz": 3.73, "highest_NQR_line_MHz": 3.35}, "N7": {"Vzz_1e21_V_per_m2": -8.43, "asymmetry": 0.59, "Vzz_axis": "at 53° to its shortest bond (to N)", "isotope": "14N", "quadrupole_coupling_size_MHz": 4.17, "highest_NQR_line_MHz": 3.74}, "N8": {"Vzz_1e21_V_per_m2": -7.54, "asymmetry": 0.59, "Vzz_axis": "at 40° to its shortest bond (to C)", "isotope": "14N", "quadrupole_coupling_size_MHz": 3.73, "highest_NQR_line_MHz": 3.35}, "H1": {"Vzz_1e21_V_per_m2": 3.43, "asymmetry": 0.13, "isotope": "2H", "quadrupole_coupling_size_MHz": 0.237, "highest_NQR_line_MHz": 0.185}, "H2": {"Vzz_1e21_V_per_m2": 3.37, "asymmetry": 0.14, "isotope": "2H", "quadrupole_coupling_size_MHz": 0.233, "highest_NQR_line_MHz": 0.183}, "H3": {"Vzz_1e21_V_per_m2": 2.86, "asymmetry": 0.13, "isotope": "2H", "quadrupole_coupling_size_MHz": 0.197, "highest_NQR_line_MHz": 0.155}, "H4": {"Vzz_1e21_V_per_m2": 3.73, "asymmetry": 0.08, "isotope": "2H", "quadrupole_coupling_size_MHz": 0.258, "highest_NQR_line_MHz": 0.199}, "H5": {"Vzz_1e21_V_per_m2": 3.4, "asymmetry": 0.11, "isotope": "2H", "quadrupole_coupling_size_MHz": 0.235, "highest_NQR_line_MHz": 0.183}, "H6": {"Vzz_1e21_V_per_m2": 2.89, "asymmetry": 0.13, "isotope": "2H", "quadrupole_coupling_size_MHz": 0.2, "highest_NQR_line_MHz": 0.156}}}, "structure": {"cell": {"a": 6.539, "b": 13.658, "c": 10.235, "beta": 115.26}, "sites": [["Pb", "4e", 0.1385, 0.1987, 0.0707], ["C", "4e", 0.244, 0.06, 0.532], ["C", "4e", 0.2543, 0.062, 0.6753], ["O", "4e", 0.2242, 0.5923, 0.592], ["O", "4e", 0.252, 0.718, 0.9887], ["O", "4e", 0.4232, 0.7051, 0.3012], ["N", "4e", 0.2134, 0.1137, 0.3305], ["N", "4e", 0.2175, 0.1424, 0.4558], ["N", "4e", 0.2223, 0.1454, 0.7322], ["N", "4e", 0.2351, 0.0184, 0.3308], ["N", "4e", 0.2349, 0.1205, 0.8607], ["N", "4e", 0.254, 0.5179, 0.9564], ["N", "4e", 0.2723, 0.0264, 0.8806], ["N", "4e", 0.2863, 0.5129, 0.2655], ["H", "4e", 0.2272, 0.5534, 0.6734], ["H", "4e", 0.2578, 0.5475, 0.5287], ["H", "4e", 0.2579, 0.6454, 0.984], ["H", "4e", 0.3344, 0.736, 0.0902], ["H", "4e", 0.3671, 0.7344, 0.3673], ["H", "4e", 0.3662, 0.6366, 0.2856]], "relaxed_in": "r²SCAN+rVV10", "starting_structure": "a measured one from the Crystallography Open Database"}, "ground_state": {"method": "r²SCAN+rVV10", "program": "dft", "energy_above_hull_meV_per_atom": 206, "magnetic_order": "none"}, "notes_on_the_results": {"notes": ["By Löwdin's projections, N4's p orbital along the axis of Vzz holds 1.46 electrons, and the two across it 1.08 each on average; N5's p orbital along the axis of Vzz holds 1.44 electrons, and the two across it 1.09 each on average; N7's p orbital along the axis of Vzz holds 1.46 electrons, and the two across it 1.08 each on average. These counts move charge from anions to cations, so they compare only between sites with like neighbours, and to about 0.03 electron. In our tests such counts followed large changes of a gradient, but not always those of about 10%.", "Where the asymmetry is near 1, Vzz's sign and axis say little.", "The remaining notes are on the crystal's structure and ground state.", "Its volume ends 6% smaller than in the measured structure from which it began. The calculation leaves out thermal and zero-point expansion.", "The ground state's band edges weren't searched for again with spin–orbit coupling, so its gap with that may be too wide."]}, "run_times": {"this_property": ["r²SCAN+rVV10 single point with electric field gradients (80 atoms, 48 k-points): 31 s on 16 vCPUs (AMD EPYC).", "r²SCAN+rVV10 single point (80 atoms, 48 k-points): 53 s on 16 vCPUs (AMD EPYC).", "Together these used 22 vCPU-minutes."]}}